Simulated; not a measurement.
{"formula": "MnAu6", "space_group": "P4/mmm", "property": "plasma frequency and Fermi velocity", "method": {"name": "r²SCAN", "program": "The DFT code and BoltzTraP2 26.3.1", "known_error": "In our tests on 28 metals, its plasma frequencies missed the measured ones by 13% in the median and were mostly too high, most of all in the magnets Fe and FeSn, at 1.7 and 2.6 times the measured."}, "notes": ["BoltzTraP2 interpolated the bands from 6604 irreducible k-points. The sums over the Fermi surface are at 300 K, without spin–orbit coupling. The plasma frequency is Drude's, unscreened. All electrons are taken to have one mean free path λ, which isn't calculated. Correlations that make electrons heavier are left out.", "These are the figures of the magnetic order that is given, and can change much with that order.", "The remaining notes are on the crystal's structure and ground state.", "r²SCAN can give a metal moments that are too large, or that the real one lacks, and can choose the wrong order."], "caution": "The crystal's structure or ground state is in some doubt; see the notes after the results.", "structure": {"cell": {"a": 3.993, "c": 8.153}, "sites": [["Mn", "1a", 0, 0, 0], ["Au", "1b", 0, 0, 0.5], ["Au", "1c", 0.5, 0.5, 0], ["Au", "4i", 0, 0.5, 0.2553]], "relaxed_in": "r²SCAN", "starting_structure": "a calculated one from the Alexandria database"}, "values": {"plasma_frequency_eV": 4.86, "rms_fermi_velocity_1e5_m_per_s": 7.38, "resistivity_times_mean_free_path_1e-16_ohm_m2": 16.9, "lowest_plasma_frequency_eV": 4.63, "highest_plasma_frequency_eV": 5.3, "resistivity_times_mean_free_path_along_best_axis_1e-16_ohm_m2": 14.6, "resistivity_times_mean_free_path_along_worst_axis_1e-16_ohm_m2": 18.3}, "ground_state": {"method": "r²SCAN", "program": "dft", "energy_above_hull_meV_per_atom": 70, "magnetic_order": "antiferromagnetic"}, "notes_on_the_results": {"notes": ["The plasma frequency is 4.63 eV in the ab plane and 5.30 along c, with a root mean square of 4.86. On their own k-mesh, these sums have 0.31 states per eV and atom at the Fermi level.", "The resistivity times λ is 18.3 × 10⁻¹⁶ Ω m² in the ab plane and 14.6 along c, with a harmonic mean of 16.9.", "The remaining notes are on the crystal's structure and ground state.", "In its magnetic order, a distortion strains the crystal by up to 0.3%, which is averaged out in the structure that is given."]}, "run_times": {"this_property": ["r²SCAN single point with band energies, 38 runs (14 atoms, 400 k-points, spin-polarised): from 30 s (bands at 56 k-points) to 1.9 min (bands at 330 k-points) on 16 vCPUs, summing to 46 min.", "BoltzTraP2, band interpolation and Boltzmann transport, 5 runs (14 atoms, 14 bands): from 17 s (56 irreducible k-points) to 61 s (2,333 irreducible k-points) on 4 vCPUs (AMD EPYC), summing to 2.6 min.", "BoltzTraP2, band interpolation and Boltzmann transport (14 atoms, 14 bands, 6,604 irreducible k-points): 2.7 min on 32 vCPUs (Intel Xeon).", "Together these used 14 vCPU-hours."]}}